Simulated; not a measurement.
{"formula": "TaTe4", "space_group": "P4/ncc", "property": "relaxed structure and formation energy", "method": {"name": "r²SCAN+rVV10", "program": "dft", "known_error": "On compounds with a large volume per atom in our tests, it missed measured formation enthalpies by 0.06 eV per atom and volumes by 1.7% on average. Its competing phases and elements may have used any of our builds. Put on one zero, their energies agreed within 0.13 meV per atom in nine of ten, but about one magnetic run in fifty ended in another state."}, "notes": ["A learned potential took the relaxation's first steps, and DFT finished it. No distortion of lower symmetry was looked for, except any that an order of spins or orbitals brings, so the crystal may be unstable against one.", "The values with spin–orbit coupling rest on a further run, with no atom moved. All the others leave it out.", "The hull is built from a list of measured and predicted phases of these elements, in the same method. Most of those were relaxed by a learned potential and then loosely by DFT, which in a few left the potential's cell as it was.", "In our tests the cohesive energies of 22 transition metals missed by 0.4 eV per atom on average, and a compound carries its elements' errors in proportion.", "The states at the Fermi level are averaged over about 0.1 eV.", "A label such as Ta1 counts that element's sites, in the structure's order.", "The formation energy is relative to bcc Ta and trigonal Te."], "values": {"formation_energy_eV_per_atom": -0.297, "energy_above_hull_meV_per_atom": 0, "cohesive_energy_eV_per_atom": 3.97, "band_gap_eV": 0.0, "states_at_fermi_level_per_eV_per_atom": 0.15, "unenhanced_sommerfeld_coefficient_mJ_per_K2_per_mol_of_atoms": 0.35, "density_g_per_cm3": 7.76, "volume_Å3_per_atom": 29.6, "magnetic_order": "none", "formation_energy_with_spin_orbit_eV_per_atom": -0.289, "band_gap_with_spin_orbit_eV": 0.0, "states_at_fermi_level_with_spin_orbit_per_eV_per_atom": 0.15, "dimensions_of_bonding": 3, "is_polar": false, "nearest_neighbours_Å": {"Ta–Te": 2.8}, "neighbours": {"Ta1": "8 Te (4 at 2.80 and 4 at 2.97 Å) and 1 Ta at 3.17 Å [TaTe₈ square antiprism]", "Ta2": "8 Te (4 at 2.81 and 4 at 2.98 Å) and 1 Ta at 3.12 Å [TaTe₈ square antiprism]", "Ta3": "8 Te at 2.91 Å and 2 Ta at 3.12 and 3.17 Å [TaTe₈ square antiprism]", "Te1": "2 Ta at 2.81 and 2.91 Å and 1 Te at 2.98 Å", "Te2": "2 Ta at 2.80 and 2.91 Å and 3 Te (1 at 2.93 and 2 at 3.36 Å)", "Te3": "2 Ta at 2.97 and 2.98 Å and 3 Te (1 at 2.98 and 2 at 3.09 Å)"}, "lowest_mixture_of_other_formulas": [{"formula": "TaTe3", "space_group": "P2_1/m", "share_of_atoms": 0.8, "formation_energy_eV_per_atom": -0.345, "structure_is_by_analogy": true}, {"formula": "Te", "share_of_atoms": 0.2}], "energy_above_that_mixture_meV_per_atom": -21}, "measured": ["Measured on TaTe4 (phase not stated): band gap 0 eV (metallic, no gap).", "Measured on TaTe4 (P4/mcc): band gap 0 eV (metallic, no gap).", "Measured on TaTe4 (P4cc): volume 28.89 Å³/atom (diffraction)."], "structure": {"origin_choice": 2, "cell": {"a": 9.272, "c": 20.661}, "sites": [["Ta", "4c", 0.25, 0.25, 0.0684], ["Ta", "4c", 0.25, 0.25, 0.2642], ["Ta", "4c", 0.25, 0.25, 0.4152], ["Te", "16g", 0.0062, 0.1652, 0.3354], ["Te", "16g", 0.0112, 0.1572, 0.9967], ["Te", "16g", 0.0355, 0.1533, 0.6662]], "relaxed_in": "r²SCAN+rVV10", "before_relaxation": {"source": "a calculated one from the Materials Project", "space_group": "P4/ncc", "origin_choice": 2, "cell": {"a": 9.35, "c": 20.861}, "sites": [["Ta", "4c", 0.25, 0.25, 0.0677], ["Ta", "4c", 0.25, 0.25, 0.264], ["Ta", "4c", 0.25, 0.25, 0.4148], ["Te", "16g", 0.0088, 0.1647, 0.335], ["Te", "16g", 0.0136, 0.1572, 0.9963], ["Te", "16g", 0.0377, 0.1534, 0.6657]]}}, "notes_on_the_results": {"notes": ["Through its 8 Te, each Ta shares faces with 2 Ta.", "Another structure of this formula, one from the Materials Project in space group P4/mcc, lies 17 meV per atom above the crystal.", "The relaxed crystal is itself among the listed phases, one from the Materials Project, and the Materials Project or the COD lists a sample in its space group.", "No lower state came from starting with parallel spins."]}, "run_times": {"relaxation_and_ground_state": ["The learned potential PET-MAD, first guess at the structure, which DFT may not use (60 atoms): 15 s on 4 vCPUs (Intel Xeon).", "r²SCAN+rVV10 single point, 5 runs (60 atoms): from 22 s (18 k-points, light settings) to 71 s (64 k-points) on 16 vCPUs (AMD EPYC), summing to 3.9 min.", "r²SCAN+rVV10 relaxation (60 atoms, 32 k-points, 6 steps): 96 s on 16 vCPUs (AMD EPYC).", "r²SCAN+rVV10 single point with band energies (60 atoms, 32 k-points, bands at 24 k-points): 1.8 min on 16 vCPUs (AMD EPYC).", "r²SCAN+rVV10 single point with density of states (60 atoms, 16 k-points, 128-point k-mesh for the density of states): 52 s on 16 vCPUs (AMD EPYC).", "r²SCAN+rVV10+SOC single point with density of states (60 atoms, 16 k-points, 128-point k-mesh for the density of states): 6.9 min on 16 vCPUs (AMD EPYC).", "Together these used 4.0 vCPU-hours."]}}